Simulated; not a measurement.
{"formula": "Ru2SeS3", "space_group": "P2_1", "property": "orbital make-up of the electronic states", "method": {"name": "r²SCAN, with Löwdin's projections of the states", "program": "our DFT code", "known_error": "In our tests on 61 crystals, our DFT code and VASP agreed within 0.05 eV on a centre and 1 point on a share nine times in ten, but another choice of orbitals often changes a share by 10 to 60% of itself, and typically moves a centre by 0.1 eV, or by 0.3 for an early metal's d and 0.7 for a metal's p."}, "notes": ["Our DFT code projects the states on free atoms' orbitals, made orthogonal by Löwdin's method, and our own script averages over energy, so counts and shares are approximate.", "A shell's centre is the mean energy of the middle 80% of its filled states, over all its element's atoms, and its marks are the means around their 10% and 90% points. Its count includes its share of the bonds, so a formally empty shell has one too.", "Energies are from the valence-band top, and states are counted down to −12 eV, or −17 for Se 4p and S 3p. A shell may have gaps between its marks, so its centre is a mean and needn't be a level. Weight in a distant band can pull a mark far out, and the centre too.", "The shares of the highest filled and the lowest empty state are means over any states that are degenerate with them. Those within 0.3 eV can differ, since a flatter band nearby can outweigh that state.", "The rest of the states lies in shells that aren't named, such as most elements' outer s, or in no orbital, as between the atoms. Most metals' empty p shells aren't projected on, so their neighbours' counts and shares take in part of that weight.", "These states are calculated without spin–orbit coupling, which would split Se 4p."], "values": {"filled_shells": {"Ru 4d": {"electrons_per_atom": 7.1, "centre_eV": -1.71, "lower_mark_eV": -5.2, "upper_mark_eV": -0.3}, "Se 4p": {"electrons_per_atom": 4.1, "centre_eV": -4.07, "lower_mark_eV": -7.2, "upper_mark_eV": -1.0}, "S 3p": {"electrons_per_atom": 4.2, "centre_eV": -4.34, "lower_mark_eV": -7.0, "upper_mark_eV": -1.3}}, "shares_within_0.3_eV_of_the_valence_band_top_percent": {"Ru 4d": 74, "S 3p": 15, "Se 4p": 7, "the rest": 4}, "shares_within_0.3_eV_of_the_conduction_band_bottom_percent": {"S 3p": 62, "Se 4p": 20, "Ru 4d": 7, "the rest": 11}, "shares_of_the_highest_filled_state_percent": {"Ru 4d": 78, "S 3p": 10, "Se 4p": 8, "the rest": 4}, "shares_of_the_lowest_empty_state_percent": {"S 3p": 67, "Se 4p": 22, "Ru 4d": 1, "the rest": 11}}, "structure": {"cell": {"a": 5.72, "b": 5.721, "c": 5.724, "beta": 90.69}, "sites": [["Ru", "2a", -0.0001, 0, 0.2594], ["Ru", "2a", 0.4925, 0.5082, 0.2515], ["Se", "2a", 0.1172, 0.8889, 0.8667], ["S", "2a", 0.1155, 0.6205, 0.3681], ["S", "2a", 0.3869, 0.1188, 0.3642], ["S", "2a", 0.3878, 0.3928, 0.8591]], "relaxed_in": "r²SCAN", "starting_structure": "a calculated one from the Materials Project"}, "ground_state": {"method": "r²SCAN", "program": "our DFT code", "energy_above_hull_meV_per_atom": 25, "magnetic_order": "none"}, "notes_on_the_results": {"notes": ["The remaining notes are on the crystal's structure and ground state.", "At its size, the gap in r²SCAN is typically 20 to 40% too narrow, by our tests, and can be under half the real one."]}, "run_times": {"this_property": ["Our DFT code, r²SCAN single point with density of states (12 atoms, 5×5×5 k-mesh, 10×10×10 k-mesh for the density of states): 34 s on 16 vCPUs (AMD EPYC)."]}}